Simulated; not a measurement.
{"formula": "ZrTiCuAu", "space_group": "P4mm", "property": "relaxed structure and formation energy", "method": {"name": "r²SCAN", "program": "our DFT code", "known_error": "On alloys and other crystals with few anions or none in our tests, it missed measured formation enthalpies by 0.05 eV per atom and volumes by 1.5% on average. Its competing phases and elements may have used any of our builds. Put on one zero, their energies agreed within 0.13 meV per atom in nine of ten, but about one magnetic run in fifty ended in another state."}, "notes": ["A learned potential took the relaxation's first steps, and DFT finished it. No distortion of lower symmetry was looked for, except any that an order of spins or orbitals brings, so the crystal may be unstable against one.", "The values with spin–orbit coupling rest on a further run, with no atom moved and the spins started along c. All the others leave it out. In our tests on six compounds, our DFT code and VASP differed by 0.01 eV per atom on average in the coupling's effect on the formation energy.", "The hull is built from a list of measured and predicted phases of these elements, in the same method. Most of those were relaxed by a learned potential and then loosely by DFT, which in a few left the potential's cell as it was.", "In our tests the cohesive energies of 22 transition metals missed by 0.4 eV per atom on average, and a compound carries its elements' errors in proportion.", "The states at the Fermi level are averaged over about 0.1 eV.", "Our list of phases has no other structure of this formula, so none was compared."], "caution": "Some of these results are doubtful; see the notes after them.", "structure": {"cell": {"a": 3.317, "c": 6.205}, "sites": [["Zr", "1a", 0, 0, 0], ["Ti", "1b", 0.5, 0.5, 0.296], ["Cu", "1b", 0.5, 0.5, 0.7546], ["Au", "1a", 0, 0, 0.5253]], "relaxed_in": "r²SCAN", "before_relaxation": {"source": "a calculated one from the Alexandria database", "space_group": "P4mm", "cell": {"a": 3.34, "c": 6.246}, "sites": [["Zr", "1a", 0, 0, 0], ["Ti", "1b", 0.5, 0.5, 0.2927], ["Cu", "1b", 0.5, 0.5, 0.7548], ["Au", "1a", 0, 0, 0.5226]]}}, "values": {"formation_energy_eV_per_atom": -0.322, "energy_above_hull_meV_per_atom": 66, "cohesive_energy_eV_per_atom": 4.75, "band_gap_eV": 0.0, "states_at_fermi_level_per_eV_per_atom": 0.6, "unenhanced_sommerfeld_coefficient_mJ_per_K2_per_mol_of_atoms": 1.41, "density_g_per_cm3": 9.72, "volume_Å3_per_atom": 17.06, "magnetic_order": "antiferromagnetic", "kind_of_order_is_decided_in_this_method": false, "net_moment_μB_per_formula_unit": 0.0, "formation_energy_with_spin_orbit_eV_per_atom": -0.34, "band_gap_with_spin_orbit_eV": 0.0, "states_at_fermi_level_with_spin_orbit_per_eV_per_atom": 0.57, "dimensions_of_bonding": 3, "is_polar": true, "nearest_neighbours_Å": {"Cu–Au": 2.74, "Ti–Au": 2.74, "Zr–Cu": 2.8}, "neighbours": {"Zr": "4 Cu at 2.80 Å, 2 Au at 2.95 and 3.26 Å, 4 Ti at 2.98 Å and 4 Zr at 3.32 Å", "Ti": "4 Au at 2.74 Å, 2 Cu at 2.85 and 3.36 Å, 4 Zr at 2.98 Å and 4 Ti at 3.32 Å", "Cu": "4 Au at 2.74 Å, 4 Zr at 2.80 Å, 2 Ti at 2.85 and 3.36 Å and 4 Cu at 3.32 Å", "Au": "4 Ti at 2.74 Å, 4 Cu at 2.74 Å and 2 Zr at 2.95 and 3.26 Å"}, "shortest_distances_of_other_pairs_Å": {"Au–Au": 3.32}, "lowest_mixture_of_other_formulas": [{"formula": "Ti3Au", "space_group": "Pm-3n", "share_of_atoms": 0.333, "formation_energy_eV_per_atom": -0.387, "structure_is_from": "the Materials Project"}, {"formula": "ZrAu", "space_group": "P4/nmm", "share_of_atoms": 0.333, "formation_energy_eV_per_atom": -0.599, "structure_is_by_analogy": true}, {"formula": "Zr3Cu8", "space_group": "Pnma", "share_of_atoms": 0.201, "formation_energy_eV_per_atom": -0.181, "structure_is_from": "the Materials Project"}, {"formula": "Zr14Cu51", "space_group": "P-6", "share_of_atoms": 0.132, "formation_energy_eV_per_atom": -0.176, "structure_is_from": "the Materials Project"}], "energy_above_that_mixture_meV_per_atom": 66}, "notes_on_the_results": {"notes": ["The formation energy is relative to ω-Zr (lower in r²SCAN than its usual form), ω-Ti (lower in r²SCAN than its usual form), fcc Cu and fcc Au.", "The magnetic order is undecided, since the lowest states are too close to rank with confidence. Only some starts reach its moments, and DFT often gives such a metal moments that the real one lacks, so this one's may not be real."]}, "run_times": {"relaxation_and_ground_state": ["The learned potential PET-MAD, first guess at the structure, which DFT may not use (4 atoms): 11 s on 4 vCPUs (AMD EPYC).", "Our DFT code, r²SCAN single point, 12 runs: from 6 s (4 atoms, 128 k-points, spin-polarised) to 29 s (8 atoms, 256 k-points, spin-polarised, light settings) on 4 vCPUs, summing to 3.0 min.", "Our DFT code, r²SCAN single point (8 atoms, 1,568 k-points, spin-polarised): 34 s on 16 vCPUs (AMD EPYC).", "Our DFT code, r²SCAN relaxation, 2 runs (4 atoms, 512 k-points): 11 s (4 steps) and 12 s (5 steps) on 4 vCPUs (Intel Xeon).", "Our DFT code, r²SCAN relaxation, 3 runs: from 16 s (4 atoms, 3,072 k-points, 5 steps) to 41 s (8 atoms, 1,568 k-points, spin-polarised, 4 steps) on 16 vCPUs (AMD EPYC), summing to 75 s.", "Our DFT code, r²SCAN single point with band energies (8 atoms, 1,568 k-points, bands at 153 k-points, spin-polarised): 39 s on 16 vCPUs (AMD EPYC).", "Our DFT code, r²SCAN single point with density of states (8 atoms, 147 k-points, 1,176-point k-mesh for the density of states, spin-polarised): 14 s on 16 vCPUs (AMD EPYC).", "Our DFT code, r²SCAN+SOC single point with density of states (8 atoms, 147 k-points, 1,176-point k-mesh for the density of states): 30 s on 16 vCPUs (AMD EPYC).", "Together these used 66 vCPU-minutes."]}}